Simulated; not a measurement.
{"property": "core-level binding energies and their shifts (XPS)", "surface": "Mo(110), with half a layer of O in threefold hollows (2×1)", "species": "SiH3(NMe2) ((dimethylamino)silane), adsorbed whole. 1 of its H is bonded to 1 Mo of the surface.", "structure_from": "r²SCAN+rVV10 in our DFT code relaxed it, after a search with a learned potential. It's the lowest structure found in which the adsorbate stays whole, but the search also met a lower product of a reaction. In that functional it lies at -1.01 eV from the clean slab and the free adsorbate.", "series": ["Core levels after adsorption of the monoaminosilanes on Mo(110), with half a layer of O in threefold hollows (2×1), changing the amino group", "Core levels after adsorption of SiH3(NMe2) on metals with adsorbed O, changing the metal, with its usual cover of O", "Core levels after adsorption of SiH3(NMe2) on the metals, nitrides and oxides that meet in selective deposition, changing the surface"], "slab": "The slab was cut from the bulk crystal, with 4 atomic layers. The lowest 2 are held at the bulk's places. Here its cell has 64 Mo, 8 O, Si, 9 H, 2 C and N in all, on 1.12 nm², which makes 0.89 of the added species per nm². The pattern of O is borrowed from W(110).", "definition": "A binding energy is the energy that takes one electron out of that atom's core shell, with the other electrons relaxed and the nuclei held, as in the main line of an X-ray photoelectron spectrum (XPS). It counts from the Fermi level. For a shift from a gas, the clean face's work function is added. A shift is this line less the other, so that a positive one is a higher binding energy. Its initial-state part is the change in the depth of the shell's Kohn–Sham level without a hole, and its final-state part is the rest, which is negative where the hole is better screened. Satellites, multiplets and vibrations are left out.", "method": "Plane-wave PAW DFT in VASP 6.6.1, in r²SCAN, RPBE and PBEsol, all on that one structure, with a cutoff of 450 eV, real-space projectors, Gaussian smearing of 0.15 eV, a Γ-centred 3×3 mesh, and the Coulomb kernel cut off across the vacuum. The PAW files are Mo_sv, O, Si_GW, H, C and N_GW. Each energy is the difference of two self-consistent total energies, with and without the hole (ΔSCF). The hole is spherical and has no spin, and the rest of the core is frozen. The runs have no spin. The electron goes to the Fermi level. Our own classical correction, for a charge and its mirror image with the calculated dipole, takes out the repulsion of the hole's periodic images. Charges are Bader's, from critic2, and count the hole's own. They're only a rough guide to a shift, since a hole makes its atom's basin swell, and the border between two atoms of one element moves easily. So a species' gain of Bader electrons overstates what the hole draws from the slab, most of all where its atom is bonded to the surface. A bond here is a distance within about 0.4 Å of the sum of two covalent radii.", "scale": "The calculation gives only differences, so each functional is made to match one measured line of each element, which no shift depends on: Si 2p3/2 at 107.1 eV in SiH4 gas (our estimate from the 107.3 eV that Ozaki et al., 2016 give for Si 2p, which we take for the doublet's centre); N 1s at 405.52 eV in NH3 gas (as given by Jana and Herbert, 2023); C 1s at 290.84 eV in CH4 gas (as given by Wang and Chong, 2025); Mo 3d5/2 at 227.9 eV from the Fermi level in molybdenum (as given by the X-Ray Data Booklet).", "known_errors": "Our lab check was on faces of metals, clean and with atoms or small molecules. r²SCAN missed 19 measured shifts of the substrate's own top atoms by 0.07 eV on average, or 20% of their mean size (RPBE by 0.06 eV and PBEsol by 0.06 eV), and by 0.1 at most, and had the right sign in 15 of the 15 of 0.2 eV or more. It missed 34 binding energies by 0.20 eV on average, or 0.05% (RPBE by 0.26 eV and PBEsol by 0.27 eV), and by 0.7 at most. In a change of those from one species or surface to another it missed by 0.29 eV, or 23% of the changes' mean size. That met our own marks. It had no case like this one, with such a species on this sort of substrate, so these values' errors may be larger. On the molecules by which we chose the PAW files, r²SCAN's shifts differed on average from those of all-electron PySCF, whose whole core relaxes, by 0.18 eV for Si (7%; 6 molecules; 0.11 eV in the final-state part alone), 0.04 eV for N (1%; 8 molecules; 0.02 eV in the final-state part alone), 0.05 eV for C (1%; 10 molecules; 0.03 eV in the final-state part alone) and 0.17 eV for Mo (3%; 4 molecules; 0.04 eV in the final-state part alone). In tests on Al, Cu or Ru, a line moved by 0.02 eV on average and 0.07 at most with the holes twice as far apart, at the same coverage (6 holes, in PBEsol); by 0.01 eV on average and 0.02 at most with a finer k-mesh (6 holes, in PBEsol); by 0.04 eV on average and 0.14 at most with a cutoff of 600 eV and exact projectors (6 holes, in r²SCAN). At the top of a tall species the holes' distance moved one by 0.11 eV. No thicker slab of a metal was tested. No shift of a surface species from a free molecule was checked against measurements, and such a one also has the error of the face's vacuum level. The lines are for this coverage, and include the field of the species in the other cells. In three PBEsol tests outside metals, a quarter of the coverage moved a line by 0.14 to 0.37 eV, or 14 to 27% of the species' change to the vacuum level. A line also depends on its structure: bonds 0.02 Å shorter moved one molecule's Hf 4f by 0.22 eV.", "substrate": {"about": "Its own lines are of a hole in a supercell of 64 atoms of the bulk crystal, at the slab's calculated lattice. The scales' crystals have lattices of their own, so even a pure metal's line can differ a little from the one that sets its scale.", "binding_energy_eV": {"Mo 3d5/2": {"r²SCAN": 227.9, "RPBE": 227.9, "PBEsol": 227.9}}, "clean_face's_work_function_eV": {"r²SCAN": 5.09, "RPBE": 4.9, "PBEsol": 5.16}, "work_function_with_the_species_in_r²SCAN_eV": 4.28}, "lines": [{"line": "Si 2p3/2", "atom": "Si1", "which_is": "Si in SiH3(NMe2), bonded to 3 H and N", "atoms_like_it_with_itself": 1, "bond_lengths_ang": {"H": [1.47, 1.48, 1.62], "N": [1.69]}, "height_over_the_clean_face's_outermost_heavy_atom_ang": 2.0, "binding_energy_eV": {"r²SCAN": 100.74, "RPBE": 100.74, "PBEsol": 100.67}, "shifts": [{"from": "free SiH3(NMe2)'s Si bonded to 3 H and N", "eV": {"r²SCAN": -0.88, "RPBE": -1.01, "PBEsol": -0.86}, "initial-state_part_in_r²SCAN_eV": 1.7, "final-state_part_in_r²SCAN_eV": -2.58}], "in_r²SCAN": {"bader_charge_without_and_with_the_hole_e": [2.68, 1.82], "species'_gain_of_bader_electrons_with_the_hole": 0.57, "correction_for_the_hole's_images_already_included_eV": -0.05}}, {"line": "N 1s", "atom": "N2", "which_is": "N in SiH3(NMe2), bonded to 2 C and Si", "atoms_like_it_with_itself": 1, "bond_lengths_ang": {"C": [1.46, 1.46], "Si": [1.69]}, "height_over_the_clean_face's_outermost_heavy_atom_ang": 2.8, "binding_energy_eV": {"r²SCAN": 398.64, "RPBE": 398.71, "PBEsol": 398.76}, "shifts": [{"from": "free SiH3(NMe2)'s N bonded to 2 C and Si", "eV": {"r²SCAN": -0.6, "RPBE": -0.69, "PBEsol": -0.59}, "initial-state_part_in_r²SCAN_eV": 1.41, "final-state_part_in_r²SCAN_eV": -2.01}], "in_r²SCAN": {"bader_charge_without_and_with_the_hole_e": [-1.57, -1.34], "species'_gain_of_bader_electrons_with_the_hole": 0.38, "correction_for_the_hole's_images_already_included_eV": -0.18}}, {"line": "C 1s", "atom": "C3", "which_is": "C in SiH3(NMe2), bonded to 3 H and N", "atoms_like_it_with_itself": 2, "bond_lengths_ang": {"H": [1.09, 1.09, 1.1], "N": [1.46]}, "height_over_the_clean_face's_outermost_heavy_atom_ang": 2.9, "doubt": "With a hole in every cell the work function is under 2 eV, so the species probably draws too many electrons. In one such test, putting the holes twice as far apart cut those by 30%, and the line by 0.11 eV.", "binding_energy_eV": {"r²SCAN": 285.73, "RPBE": 285.8, "PBEsol": 285.67}, "shifts": [{"from": "free SiH3(NMe2)'s C bonded to 3 H and N", "eV": {"r²SCAN": -0.73, "RPBE": -0.77, "PBEsol": -0.71}, "initial-state_part_in_r²SCAN_eV": 0.87, "final-state_part_in_r²SCAN_eV": -1.6}], "in_r²SCAN": {"bader_charge_without_and_with_the_hole_e": [0.37, -0.75], "species'_gain_of_bader_electrons_with_the_hole": 0.31, "correction_for_the_hole's_images_already_included_eV": -0.24}}, {"line": "Mo 3d5/2", "atom": "Mo4", "which_is": "surface Mo bonded to H, O and 10 Mo", "atoms_like_it_with_itself": 1, "bond_lengths_ang": {"H": [1.89], "O": [2.09], "Mo": "2.62 to 3.21"}, "height_over_the_clean_face's_outermost_heavy_atom_ang": -1.1, "binding_energy_eV": {"r²SCAN": 228.03, "RPBE": 227.99, "PBEsol": 227.99}, "shifts": [{"from": "the substrate's own line", "eV": {"r²SCAN": 0.14, "RPBE": 0.1, "PBEsol": 0.09}, "initial-state_part_in_r²SCAN_eV": 0.26, "final-state_part_in_r²SCAN_eV": -0.12}], "in_r²SCAN": {"bader_charge_without_and_with_the_hole_e": [0.44, -0.01], "correction_for_the_hole's_images_already_included_eV": 0.0}}], "agreement_of_the_functionals": {"shifts_whose_sign_they_agree_on": 3, "shifts_whose_sign_they_disagree_on": 0, "other_shifts_within_0.1_eV_of_zero_in_one_or_more": 1, "their_mean_span": "0.09 eV, or 15% of the shifts' mean size"}, "clean_face's_top_atoms'_binding_energies_in_r²SCAN_eV": ["Mo bonded to 2 O and 10 Mo, 1.1 Å deep: 228.29", "Mo bonded to O and 10 Mo, 1.2 Å deep: 228.05", "Mo bonded to 14 Mo, 3.4 Å deep: 228.01"], "structure": {"about": "In Å, with z along the outward normal. The atoms with lines are numbered, and the rest of the species and the slab's nearest atoms follow.", "cell_ang": [[10.891, 0.0, 0.0], [-3.63, 10.268, 0.0], [0.0, 0.0, 22.0]], "atoms": ["Si1 0.00 0.00 0.00", "N2 -1.21 -0.84 0.83", "C3 -1.22 -2.29 0.94", "Mo4 0.42 0.07 -3.10", "H 0.07 1.42 0.42", "H -0.56 0.24 -1.50", "H 1.25 -0.77 0.01", "C -2.50 -0.22 1.11", "H -1.97 -2.73 0.27", "H -1.46 -2.58 1.96", "H -0.25 -2.70 0.67", "H -3.26 -0.58 0.41", "H -2.82 -0.47 2.13", "H -2.44 0.86 1.03", "O 1.91 0.97 -1.95", "Mo -2.20 0.01 -3.13", "O -2.69 -1.63 -1.99", "O 2.76 -1.62 -1.98", "Mo 1.33 -2.44 -3.17", "O -1.79 -4.19 -1.99", "Mo -0.38 -1.23 -5.37", "Mo 1.45 1.34 -5.33", "Mo -0.48 2.71 -3.21", "Mo 3.27 0.01 -3.11", "O -3.60 0.95 -1.99", "Mo -1.29 1.33 -5.37", "Mo -1.27 -2.57 -3.12", "Mo 2.36 2.57 -3.12", "Mo 2.34 -1.23 -5.32", "O 0.94 3.51 -2.00"]}, "run_times": ["the ground state of a slab in VASP, in PBEsol and then RPBE and then r²SCAN (85 atoms): 2,103 s on 16 vCPUs (AMD EPYC).", "a core hole of a slab in VASP, in PBEsol and then RPBE and then r²SCAN, 4 runs (85 atoms): 3,141 to 5,784 s each on 16 vCPUs (AMD EPYC, Intel Xeon)."]}